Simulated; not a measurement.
{"property": "core-level binding energies and their shifts (XPS)", "surface": "bare α-Al₂O₃(0001)", "species": "AlHMe2 (hydridodimethylaluminium), after a reaction on the surface. It is split into CH3Al (bonded to the surface's O), H (bonded to the surface's Al) and CH3 (bonded to the surface's Al). Within the adsorbate 1 Al–H and 1 Al–C bonds opened. Within the slab 2 Al–O bonds formed.", "structure_from": "r²SCAN+rVV10 in our DFT code relaxed it, after a search with a learned potential. That search was for the whole adsorbate and met this product on the way, so other products may lie lower, and the barrier to it wasn't calculated. In that functional it lies at -4.42 eV from the clean slab and the free adsorbate.", "series": ["Core levels of the products of the adsorption of compounds of Al on bare α-Al₂O₃(0001), changing the ligands", "Core levels of the products of the adsorption of AlHMe2 on bare oxides, changing the oxide", "Core levels of the products of the adsorption of AlHMe2 on α-Al₂O₃(0001), changing how the surface is ended"], "slab": "The slab was cut from the bulk crystal, with 4 Al–O₃–Al layers, of which the lowest is held. Its back is bare and relaxed. Here its cell has 57 Al, 84 O, 7 H and 2 C in all, on 1.37 nm², which makes 0.73 of the added species per nm².", "definition": "A binding energy is the energy that takes one electron out of that atom's core shell, with the other electrons relaxed and the nuclei held, as in the main line of an X-ray photoelectron spectrum (XPS). It counts from the clean face's vacuum level, with the substrate's own lines held where they are on the clean face, as spectra are aligned in practice. A measured spectrum counts from the sample's Fermi level, and so lies several eV lower, so it's the distances between the lines here, the substrate's included, that compare with one. A shift is this line less the other, so that a positive one is a higher binding energy. Its initial-state part is the change in the depth of the shell's Kohn–Sham level without a hole, and its final-state part is the rest, which is negative where the hole is better screened. Satellites, multiplets and vibrations are left out.", "method": "Plane-wave PAW DFT in VASP 6.6.1, in r²SCAN, HSE06 and PBEsol, all on that one structure, with a cutoff of 450 eV, real-space projectors, Gaussian smearing of 0.05 eV, the Γ point, and the Coulomb kernel cut off across the vacuum. The PAW files are Al_GW, O, H and C. Each energy is the difference of two self-consistent total energies, with and without the hole (ΔSCF). The hole is spherical and has no spin, and the rest of the core is frozen. The runs have no spin. The electron leaves the slab. Our own classical correction turns the thin slab, with a hole in every cell, into a thick solid with one hole. It treats the hole as a charge in a layered dielectric (after Komsa and Pasquarello, Phys. Rev. Lett. 110, 095505, 2013), whose permittivity is the slab's own answer to a field in r²SCAN. With a hole the bands' fillings are held, with few or no empty bands, so VASP's warnings of too few bands and of their order are expected. The energy is minimised until a step gains under 3 meV, or for at most 16 steps (twice, if those still gain over 30), in PBEsol from the ground state's orbitals, and then in each other functional from the last one's. That aims at the state which grows out of the ground state, though where the hole pulls an empty level down, electrons can drift into it. Charges are Bader's, from critic2, and count the hole's own. They're only a rough guide to a shift, since a hole makes its atom's basin swell, and the border between two atoms of one element moves easily. So a species' gain of Bader electrons overstates what the hole draws from the slab, most of all where its atom is bonded to the surface. A bond here is a distance within about 0.4 Å of the sum of two covalent radii. For H that is 0.3 Å, so a line's fragment may be named without an H that bridges to the surface.", "scale": "The calculation gives only differences, so each functional is made to match one measured line of each element, which no shift depends on: Al 2p3/2 at 72.7 eV from the Fermi level in aluminium (as given by Preobrajenski et al., 2021), with HSE06 made to match r²SCAN on AlCl3 gas instead; C 1s at 290.84 eV in CH4 gas (as given by Wang and Chong, 2025); O 1s at 539.9 eV in H2O gas (as given by Ozaki et al., 2016). ", "known_errors": "Our lab check was on OH, water and small molecules on oxides, half of them on TiO₂. r²SCAN missed 14 measured shifts between two lines of one element in one sample by 0.30 eV on average, or 11% of their mean size (HSE06 by 0.31 eV and PBEsol by 0.29 eV), and by 1.1 at most, and had the right sign in 14 of the 14 of 0.2 eV or more. It missed 4 distances between lines of unlike elements by 0.34 eV on average, or 0.16% (HSE06 by 0.26 eV and PBEsol by 0.53 eV), and by 0.5 at most. That met our own marks. It had no case like this one, with such a species on this sort of substrate, so these values' errors may be larger. The scale of Al is set in a metallic crystal, and carries over to other materials less well. On such scales r²SCAN's binding energies of gases were off from measurements by -0.1 to +0.1 eV for Sn, -1.2 to -0.3 eV for Ti, -1.1 to -0.3 eV for Cr, +0.3 to +0.4 eV for Fe and +0.2 to +0.9 eV for Co (at most 0.3%), and no other element was tested. A distance between such a line and another element's has that error too, and shifts between like compounds should be surer. On the molecules by which we chose the PAW files, r²SCAN's shifts differed on average from those of all-electron PySCF, whose whole core relaxes, by 0.15 eV for Al (6%; 6 molecules; 0.09 eV in the final-state part alone), 0.05 eV for C (1%; 10 molecules; 0.03 eV in the final-state part alone) and 0.03 eV for O (2%; 8 molecules; 0.05 eV in the final-state part alone). In tests on a few insulators and semiconductors, a line moved by 0.03 eV on average and 0.16 at most with the holes twice as far apart, at the same coverage (21 holes, in PBEsol); by 0.03 eV on average and 0.10 at most with a thicker slab (9 holes, in PBEsol); by 0.01 eV on average and 0.08 at most with a finer k-mesh (15 holes, in PBEsol); by 0.03 eV on average and 0.13 at most with a cutoff of 600 eV and exact projectors (9 holes, in r²SCAN). Between our thin slabs of one compound, the distance of the substrate's own lines from each other varies by up to about 0.4 eV (0.7 in SrTiO₃). No shift of a surface species from a free molecule was checked against measurements, and such a one also has the error of the face's vacuum level. The lines are for this coverage, and include the field of the species in the other cells. In three PBEsol tests outside metals, a quarter of the coverage moved a line by 0.14 to 0.37 eV, or 14 to 27% of the species' change to the vacuum level. A line also depends on its structure: bonds 0.02 Å shorter moved one molecule's Hf 4f by 0.22 eV.", "not_calculated": "The lines of 1 further sort of atom in or beside the species.", "substrate": {"about": "Its own lines are of a hole on one atom near the clean slab's middle, which is only 3 Å under its outermost atoms, moved by their initial-state shifts to the mean of that element's atoms there.", "binding_energy_eV": {"Al 2p3/2": {"r²SCAN": 78.69, "HSE06": 78.57, "PBEsol": 78.47}, "O 1s": {"r²SCAN": 535.34, "HSE06": 535.24, "PBEsol": 535.46}}, "electronic_permittivity_in_the_slab's_middle_in_r²SCAN": 3.2, "change_of_the_vacuum_level_from_the_clean_face's_in_r²SCAN_eV": 0.81}, "lines": [{"line": "Al 2p3/2", "atom": "Al1", "which_is": "Al in CH3Al, bonded to C, and to 3 O of the surface", "atoms_like_it_with_itself": 1, "bond_lengths_ang": {"C": [1.92], "surface O": [1.81, 1.82, 1.86]}, "height_over_the_clean_face's_outermost_heavy_atom_ang": 1.0, "binding_energy_eV": {"r²SCAN": 78.88, "HSE06": 78.81, "PBEsol": 78.75}, "shifts": [{"from": "the substrate's own line", "eV": {"r²SCAN": 0.18, "HSE06": 0.24, "PBEsol": 0.28}, "initial-state_part_in_r²SCAN_eV": -0.08, "final-state_part_in_r²SCAN_eV": 0.26}, {"from": "free AlHMe2's Al bonded to H and 2 C", "eV": {"r²SCAN": -0.93, "HSE06": -0.95, "PBEsol": -1.02}, "initial-state_part_in_r²SCAN_eV": 0.21, "final-state_part_in_r²SCAN_eV": -1.14}], "in_r²SCAN": {"bader_charge_without_and_with_the_hole_e": [2.39, 2.65], "species'_gain_of_bader_electrons_with_the_hole": 0.35, "correction_for_the_hole's_images_already_included_eV": 2.36}}, {"line": "C 1s", "atom": "C2", "which_is": "C in CH3, bonded to 3 H, and to Al of the surface", "atoms_like_it_with_itself": 1, "bond_lengths_ang": {"H": [1.09, 1.09, 1.1], "surface Al": [1.95]}, "height_over_the_clean_face's_outermost_heavy_atom_ang": 2.5, "binding_energy_eV": {"r²SCAN": 287.64, "HSE06": 287.66, "PBEsol": 287.8}, "shifts": [{"from": "free AlHMe2's C bonded to 3 H and Al", "eV": {"r²SCAN": -2.01, "HSE06": -2.01, "PBEsol": -1.95}, "initial-state_part_in_r²SCAN_eV": -1.11, "final-state_part_in_r²SCAN_eV": -0.9}], "in_r²SCAN": {"bader_charge_without_and_with_the_hole_e": [-0.69, -1.35], "species'_gain_of_bader_electrons_with_the_hole": 0.16, "correction_for_the_hole's_images_already_included_eV": 2.55}}, {"line": "C 1s", "atom": "C3", "which_is": "C in CH3Al, bonded to 3 H and Al", "atoms_like_it_with_itself": 1, "bond_lengths_ang": {"H": [1.09, 1.09, 1.09], "Al": [1.92]}, "height_over_the_clean_face's_outermost_heavy_atom_ang": 2.9, "binding_energy_eV": {"r²SCAN": 288.08, "HSE06": 288.12, "PBEsol": 288.23}, "shifts": [{"from": "free AlHMe2's C bonded to 3 H and Al", "eV": {"r²SCAN": -1.57, "HSE06": -1.56, "PBEsol": -1.52}, "initial-state_part_in_r²SCAN_eV": -0.64, "final-state_part_in_r²SCAN_eV": -0.93}], "in_r²SCAN": {"bader_charge_without_and_with_the_hole_e": [-0.77, -1.39], "species'_gain_of_bader_electrons_with_the_hole": 0.12, "correction_for_the_hole's_images_already_included_eV": 2.58}}, {"line": "O 1s", "atom": "O4", "which_is": "surface O bonded to 3 Al, and to Al of the species", "atoms_like_it_with_itself": 3, "bond_lengths_ang": {"Al": [1.88, 1.89, 2.05], "species Al": [1.86]}, "height_over_the_clean_face's_outermost_heavy_atom_ang": 0.0, "binding_energy_eV": {"r²SCAN": 536.15, "HSE06": 536.05, "PBEsol": 536.23}, "shifts": [{"from": "the substrate's own line", "eV": {"r²SCAN": 0.81, "HSE06": 0.82, "PBEsol": 0.76}, "initial-state_part_in_r²SCAN_eV": 0.65, "final-state_part_in_r²SCAN_eV": 0.16}], "in_r²SCAN": {"bader_charge_without_and_with_the_hole_e": [-1.7, -0.98], "range_of_the_like_atoms'_initial-state_shifts_from_this_one_eV": [-0.13, 0.12], "correction_for_the_hole's_images_already_included_eV": 2.23}}, {"line": "Al 2p3/2", "atom": "Al5", "which_is": "surface Al bonded to 3 O, and to C of the species", "atoms_like_it_with_itself": 1, "bond_lengths_ang": {"O": [1.73, 1.75, 1.88], "species C": [1.95]}, "height_over_the_clean_face's_outermost_heavy_atom_ang": 0.6, "binding_energy_eV": {"r²SCAN": 77.56, "HSE06": 77.48, "PBEsol": 77.51}, "shifts": [{"from": "the substrate's own line", "eV": {"r²SCAN": -1.14, "HSE06": -1.09, "PBEsol": -0.97}, "initial-state_part_in_r²SCAN_eV": -1.44, "final-state_part_in_r²SCAN_eV": 0.3}], "in_r²SCAN": {"bader_charge_without_and_with_the_hole_e": [2.43, 2.79], "correction_for_the_hole's_images_already_included_eV": 2.31}}, {"line": "Al 2p3/2", "atom": "Al6", "which_is": "surface Al bonded to H and 3 O", "atoms_like_it_with_itself": 1, "bond_lengths_ang": {"H": [1.59], "O": [1.73, 1.75, 1.88]}, "height_over_the_clean_face's_outermost_heavy_atom_ang": 0.6, "binding_energy_eV": {"r²SCAN": 77.82, "HSE06": 77.75, "PBEsol": 77.76}, "shifts": [{"from": "the substrate's own line", "eV": {"r²SCAN": -0.87, "HSE06": -0.83, "PBEsol": -0.72}, "initial-state_part_in_r²SCAN_eV": -1.2, "final-state_part_in_r²SCAN_eV": 0.33}], "in_r²SCAN": {"bader_charge_without_and_with_the_hole_e": [2.41, 2.74], "correction_for_the_hole's_images_already_included_eV": 2.28}}, {"line": "O 1s", "atom": "O7", "which_is": "surface O bonded to 5 Al", "atoms_like_it_with_itself": 2, "bond_lengths_ang": {"Al": [1.86, 1.96, 2.04, 2.1, 2.12]}, "height_over_the_clean_face's_outermost_heavy_atom_ang": -2.2, "binding_energy_eV": {"r²SCAN": 535.72, "HSE06": 535.62, "PBEsol": 535.84}, "shifts": [{"from": "the substrate's own line", "eV": {"r²SCAN": 0.38, "HSE06": 0.38, "PBEsol": 0.37}, "initial-state_part_in_r²SCAN_eV": 0.42, "final-state_part_in_r²SCAN_eV": -0.04}], "in_r²SCAN": {"bader_charge_without_and_with_the_hole_e": [-1.7, -0.99], "range_of_the_like_atoms'_initial-state_shifts_from_this_one_eV": [0.0, 0.13], "correction_for_the_hole's_images_already_included_eV": 2.08}}], "agreement_of_the_functionals": {"shifts_whose_sign_they_agree_on": 8, "shifts_whose_sign_they_disagree_on": 0, "their_mean_span": "0.09 eV, or 9% of the shifts' mean size"}, "clean_face's_top_atoms'_binding_energies_in_r²SCAN_eV": ["Al bonded to 3 O, 0.0 Å deep: 79.04", "O bonded to 3 Al, 0.1 Å deep: 535.48", "Al bonded to 6 O, 1.0 Å deep: 78.19", "Al bonded to 6 O, 1.3 Å deep: 78.65"], "structure": {"about": "In Å, with z along the outward normal. The atoms with lines are numbered, and the rest of the species and the slab's nearest atoms follow.", "cell_ang": [[12.576, 0.0, 0.0], [-6.288, 10.891, 0.0], [0.0, 0.0, 21.0]], "atoms": ["Al1 0.00 0.00 0.00", "C2 -2.07 2.06 1.50", "C3 0.52 -0.03 1.85", "O4 -1.17 -0.98 -1.06", "Al5 -2.02 2.12 -0.45", "Al6 -1.02 -2.76 -0.46", "O7 3.79 1.43 -3.22", "H 1.23 -0.85 2.00", "H -0.31 -0.19 2.54", "H 1.01 0.90 2.12", "H -1.21 2.49 2.00", "H -2.94 2.66 1.79", "H -2.24 1.06 1.92", "H -0.97 -2.60 1.12", "O -2.18 3.67 -1.21", "O -2.27 -3.68 -1.20", "O 0.50 -3.20 -1.21", "O -3.13 1.00 -1.22", "O -0.39 1.41 -1.06", "O 1.27 -0.52 -1.19", "Al 2.59 0.48 -4.30", "Al -2.76 -0.54 -1.99", "Al 3.46 3.10 -2.26", "Al 5.34 0.99 -1.97", "Al -0.13 -0.08 -2.58", "Al 5.32 0.98 -4.59", "Al 2.67 0.48 -1.69", "O 4.89 2.53 -1.16", "O 5.58 -0.45 -3.31", "O 4.19 -0.12 -1.16", "O 2.28 2.09 -1.20", "O 2.78 -1.02 -3.18", "O 6.38 1.96 -3.30", "O 3.99 0.00 -5.49", "O 1.11 1.06 -3.29", "O -1.68 0.40 -3.34", "O 2.29 1.93 -5.50"]}, "run_times": ["the ground state of a slab in VASP, in PBEsol and then r²SCAN and then HSE06, with its answer to a field (150 atoms): 1,125 s on 16 vCPUs (AMD EPYC).", "a core hole of a slab in VASP, in PBEsol and then r²SCAN and then HSE06, 7 runs (150 atoms): 742 to 1,404 s each on 16 vCPUs (AMD EPYC, Intel Xeon)."]}